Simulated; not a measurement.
{"formula": "Cu2ZnSiSe2S2", "space_group": "C2", "property": "point defect", "of": {"defect": "F on S's site"}, "method": {"name": "r²SCAN supercell at one k-point, searched from several starting structures in PBEsol, corrected for its size, and set against HSE06's band edges", "program": "VASP 6.6.1, with our DFT code for the band edges and the permittivity, and pydefect 0.10.1 for the correction"}, "notes": ["Charges from +1 to −1 were calculated, in a supercell of 48 atoms whose images lie 10.1 Å apart. There, at one mean-value k-point, away from Γ, VASP relaxed eleven defect structures with PBEsol, and then, with r²SCAN, the best at each charge that the defect held. A relaxation stops, often at its first step in the second functional, once it is predicted to gain under 4 meV more in the first or 8 meV in the second, and that gain is counted. One that runs out of steps may have up to 50 meV left. The size correction (after Kumagai and Oba) uses a static permittivity of 9.2 to 10.2 by axis.", "F₂ is taken as no richer than at 1000 K and 1 bar, and all else is at 0 K.", "Only the nearest neighbours are listed, so longer bonds may be left out.", "The remaining notes are on the crystal's structure and ground state.", "r²SCAN puts Cu's and Ag's filled d levels too high, so such a compound's gap is typically 0.6 to 1.1 eV too narrow, and can close."], "structure": {"cell": {"a": 12.006, "b": 5.363, "c": 5.373, "beta": 116.04}, "sites": [["Cu", "4c", 0.2502, 0, 0.2811], ["Zn", "2a", 0, 0.4911, 0], ["Si", "2b", 0, 0.0148, 0.5], ["Se", "4c", 0.1277, 0.7682, 0.8631], ["S", "4c", 0.1204, 0.2381, 0.3859]], "relaxed_in": "r²SCAN", "starting_structure": "a calculated one from the Open Quantum Materials Database"}, "values": {"host_band_gap_eV": 2.06, "stable_charges": [1, -1], "transition_levels": [{"charges": "+1/-1", "above_valence_band_eV": 1.45, "below_conduction_band_eV": 0.61}], "formation_energy_with_fermi_level_at_valence_band_top_eV": {"+1": 0.8, "-1": 3.7}, "formation_energy_with_fermi_level_in_mid_gap_eV": 1.83, "growth_for_these_energies": {"favours_the_defect": "most", "chemical_potentials_from_elements_at_0_K_eV": {"F": -4.14, "S": -1.0}, "in_equilibrium_with": ["the phases into which the crystal would decompose, in its place", "solid Cu₄Si from our own calculations", "solid ZnSe from the Materials Project", "solid Cu₂ZnSiS₄ from the Materials Project", "solid SiSe₂ (structure by analogy)", "solid SiF₄ from the Materials Project"]}}, "ground_state": {"method": "r²SCAN", "program": "our DFT code", "energy_above_hull_meV_per_atom": 10, "magnetic_order": "none"}, "notes_on_the_results": {"notes": ["Aligned by the mean electrostatic potential, HSE06's valence-band top lies 0.66 eV below r²SCAN's, and its conduction-band bottom 0.14 eV above r²SCAN's, whose gap is 1.25 eV with the supercell's settings. Unless it is said below, a deep level stays put while those edges move, so its depth changes by that edge's shift.", "The level (+1/−1) takes more than one electron at once (negative U), and there the charge 0 lies 0.58 eV higher by a hydrogen-like estimate.", "At a charge of +1, it has 1 Si at 1.62 Å, where S had 1 Si at 2.16 Å, 2 Cu at 2.27 Å and 1 Zn at 2.37 Å (of which 2 Cu are now 3.28 to 3.34 Å away and 1 Zn is now 3.09 Å away), and lies 0.7 Å off the site. At a charge of −1, it has 1 Zn at 1.97 Å and 2 Cu at 2.15 to 2.20 Å, where S had 1 Si at 2.16 Å, 2 Cu at 2.27 Å and 1 Zn at 2.37 Å (of which 1 Si is now 3.16 Å away), and lies 1.1 Å off the site, and one Zn atom has moved 1.0 Å towards the defect's site.", "These energies put the crystal 10 meV per atom above its competing phases of other formulas, which is within the functional's error, so it is taken as level with them, which narrows the chemical potentials' range or fixes them."], "on_the_method": {"known_error": "Twenty donors' levels were 0.15 eV from measured ones on average, but the seven deeper than 0.1 eV were 0.4 off and the worst 1.4; formation energies were 0.5 eV off for Schottky and Frenkel pairs, nearly all in halides, and a like calculation of neutral oxygen vacancies was 0.8 eV off."}}, "run_times": {"this_property": ["Our DFT code, r²SCAN single point (8 atoms, 60 k-points): 18 s on 4 vCPUs (AMD EPYC 7R13).", "Our DFT code, HSE06 single point with band energies (8 atoms, 5×5×5 k-mesh, bands at 2 k-points): 68 s on 16 vCPUs (AMD EPYC).", "Our DFT code, r²SCAN single point with band energies (8 atoms, 128 k-points, bands at 4 k-points): 18 s on 4 vCPUs (Intel Xeon 6975P-C).", "Our DFT code, r²SCAN DFPT Γ-point phonons, permittivity and Born charges with their ground state (8 atoms, 128 k-points, further k-points of its own for the field's response): 6 s on one H100 GPU.", "pydefect, finite-size charge corrections, 11 runs: 2 to 3 s each on 4 vCPUs, summing to 26 s.", "Its runs, timed or not, include those on the perfect crystal, and any on an element, but not those behind its hull of competing phases."]}}